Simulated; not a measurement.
{"formula": "AgAlSe2", "space_group": "I-42d", "property": "point defect", "of": {"defect": "Mg on Al's site"}, "method": {"name": "HSE06 supercell at one k-point, with the atoms held where r²SCAN left them after a search in PBEsol, and corrected for its size", "program": "VASP 6.6.1, with our DFT code for the band gap and the permittivities, and pydefect 0.10.1 for the correction", "known_error": "Only two deep acceptors' levels were checked, which were 0.06 and 0.13 eV deeper than measured."}, "notes": ["Charges from +3 to −1 were calculated, in a supercell of 48 atoms whose images lie 11.0 Å apart. There, at one k-point, VASP relaxed twelve defect structures with PBEsol, and then, with r²SCAN, the best at each charge that the defect held. A relaxation stops, often at its first step in the second functional, once it is predicted to gain under 4 meV more in the first or 8 meV in the second, and that gain is counted. One that runs out of steps may have up to 50 meV left. The size correction (after Kumagai and Oba) uses a static permittivity of 8.2 to 8.6 by axis.", "Only the nearest neighbours are listed, so longer bonds may be left out.", "The remaining notes are on the crystal's structure and ground state.", "r²SCAN puts Cu's and Ag's filled d levels too high, so such a compound's gap is typically 0.6 to 1.1 eV too narrow, and can close."], "caution": "Some of these results are doubtful; see the notes after them.", "structure": {"cell": {"a": 6.001, "c": 10.935}, "sites": [["Ag", "4a", 0, 0, 0], ["Al", "4b", 0, 0, 0.5], ["Se", "8d", 0.2875, 0.25, 0.125]], "relaxed_in": "r²SCAN", "starting_structure": "a measured one from the Crystallography Open Database"}, "values": {"host_band_gap_eV": 2.31, "stable_charges": [0, -1], "transition_levels": [{"charges": "0/-1", "above_valence_band_eV": null, "below_conduction_band_eV": null}]}, "ground_state": {"method": "r²SCAN", "program": "our DFT code", "energy_above_hull_meV_per_atom": 0, "magnetic_order": "none"}, "notes_on_the_results": {"notes": ["VASP then ran HSE06 on three of the defect's structures and on the perfect cell, with the atoms held. Those are the states that were stable in r²SCAN or might become so, and the hybrid hasn't tested any other charge. The valence-band top is the perfect cell's highest level, moved by r²SCAN's step from its k-point to the true top, and the gap of 2.3 eV is HSE06's by our DFT code.", "A carrier that is widely spread in r²SCAN isn't shown to be localised in the hybrid. In so small a cell its exchange with itself and the size correction then make its level too deep, so that isn't settled. In our tests such acceptors came out 0.15 to 0.35 eV deeper than measured.", "As the Fermi level rises through the gap, the defect's charge goes from 0 to −1. (0/−1) isn't settled, and came out 0.33 eV above the valence-band top and 1.98 eV below the conduction-band bottom. No positive state was found to be stable in the gap (though +1 misses by under 0.01 eV).", "Counting from the valence-band top, the study from r²SCAN's energies, in the same gap, has (0/−1) at 0.18 eV.", "At a charge of −1, it has 4 Se at 2.52 Å, where Al had 4 Se at 2.40 Å. At a charge of 0, with one unpaired electron and 58% of the atoms' spin on five Se and two Ag, it has 4 Se at 2.53 Å, where Al had 4 Se at 2.40 Å."]}, "run_times": {"this_property": ["Our DFT code, r²SCAN single point (8 atoms, 75 k-points): 19 s on 4 vCPUs (Intel Xeon).", "Our DFT code, HSE06 single point with band energies (8 atoms, 75 k-points, bands at 2 k-points): 33 s on 16 vCPUs (Intel Xeon).", "Our DFT code, r²SCAN single point with band energies (8 atoms, 5×5×5 k-mesh, bands at 4 k-points): 10 s on 4 vCPUs (Intel Xeon).", "Our DFT code, r²SCAN DFPT Γ-point phonons, permittivity and Born charges with their ground state (8 atoms, 75 k-points, 672-point k-mesh for the field's response in a reduced basis): 12 min on 16 vCPUs (Intel Xeon).", "pydefect, finite-size charge corrections, 20 runs: 2 to 3 s each on 4 vCPUs (AMD EPYC), summing to 44 s.", "Its runs, timed or not, include those on the perfect crystal, and the semilocal search for the defect's structures."]}}